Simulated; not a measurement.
{"formula": "LaMg2Ga4", "space_group": "Immm", "property": "optical response and colour of a metal", "method": {"name": "r²SCAN", "program": "dft", "known_error": "In our tests on 21 metals, its reflectance near 633 nm missed the measured one by 4 percentage points in the median, but by 19 to 28 in copper, TiN and AuAl₂, and in an earlier test by 38 in VN."}, "notes": ["The spectrum is that of independent particles, without local fields or spin–orbit coupling. The free electrons' damping isn't calculated, but taken as 0.1 eV. The transitions between bands are smeared by 0.1 eV, and their lifetimes, which would smooth peaks and dips, are left out.", "A reflectance is a flat surface's at normal incidence, and the colour is that of its mirror reflection in daylight. They and ε are means over polarisations. The film is free-standing and has that mean ε, and the sunlight is AM1.5G. The sphere is far smaller than the wavelength, and a value for a range is a mean over photon energy.", "r²SCAN misplaces the f levels of La, so the transitions from or to them are unreliable.", "The lowest plasmon is taken as the first energy at which ε₁ rises through zero with an ε₂ under 2, or under 5 if that zero is sharp. The strongest peak of energy loss can lie far higher. Over 8 eV ε₁ often grazes zero, so the plasmon can be many eV wide, and another zero could have counted. Its energy hasn't been tested against measurement."], "values": {"unscreened_plasma_energy_of_free_electrons_eV": 4.06, "least_unscreened_plasma_energy_over_polarisations_eV": 2.45, "polarisation_of_plasmon_and_onset": "along b", "lowest_plasmon_eV": 13.39, "interband_onset_eV": null, "reflectance_percent": {"450 nm": 58, "550 nm": 52, "633 nm": 53, "650 nm": 53}, "permittivity_at_633_nm": {"ε1": 4.8, "ε2": 23}, "interband_ε2": {"0.5 eV": 29, "0.75 eV": 31, "1 eV": 26, "1.25 eV": 20, "1.5 eV": 22, "2 eV": 22, "3 eV": 14, "5 eV": 6.7}, "colour_CIELAB": {"L*": 78, "a*": 1, "b*": -4, "C*": 4}, "sunlight_absorbed_by_an_opaque_piece_percent": 45, "daylight_through_a_10_nm_film_percent": 20, "width_of_hyperbolic_range_eV": 0.0, "absorption_of_a_small_sphere_in_water_um2_per_um3": {"400 to 700 nm": 13, "700 to 1350 nm": 5.7}, "mean_interband_ε2_from_800_to_2500_nm": 25}, "structure": {"cell": {"a": 4.204, "b": 4.309, "c": 16.887}, "sites": [["La", "2a", 0, 0, 0], ["Mg", "4j", 0.5, 0, 0.1859], ["Ga", "4i", 0, 0, 0.4261], ["Ga", "4j", 0.5, 0, 0.3467]], "relaxed_in": "r²SCAN", "starting_structure": "a calculated one from the Alexandria database"}, "ground_state": {"method": "r²SCAN", "program": "dft", "energy_above_hull_meV_per_atom": 11, "magnetic_order": "none"}, "notes_on_the_results": {"notes": ["The free electrons' plasma energy is 4.06 eV (4.4 along a, 4.9 along b and 2.4 along c). The plasmon is given for light polarised along b, where the crystal conducts best. That polarisation's ε₁ first rises through zero at 1.15 eV, but with an ε₂ of 17 that is too damped to count as a plasmon. The lowest zero that is sharp, or has little loss, is the plasmon at 13.39 eV.", "Up to 8 eV, the mean ε₂ of the transitions between bands has a local peak of 31 at 0.6 eV. For light polarised along b, the ε₂ of the transitions between bands is already over 1 at 0.3 eV, the lowest energy that is looked at, so no onset is given. A clear window, in which it stays under 1 just above the plasmon, is looked for only where the plasmon lies under 5 eV.", "At 633 nm, by axis, ε is 5.9 + 32i along a, −0.56 + 14i along b and 9.0 + 23i along c. Depending on the polarisation, it reflects 58% along a, 49% along b and 51% along c, a contrast of 9 points.", "The absorption of a small sphere of it in water has no strong, clear peak between 0.5 and 5 eV, but rises to 65 μm² per μm³ by 5 eV. The sphere's plasmon needs ε₁ near −3.5 and a small ε₂.", "From 2.27 eV to 3.19 eV, ε₁ is negative for one polarisation and positive for another, and that is the widest of several such stretches. But to count as hyperbolic it has to be larger in size than ε₂ in both, and no such range is 0.05 eV wide. Within that stretch it comes nearest at 2.49 eV, where ε is −5.5 + 27i along a, 3.4 + 17i along b and 2.8 + 27i along c."]}, "run_times": {"this_property": ["r²SCAN single point with independent-particle optics (7 atoms, 392 k-points, 56 empty bands): 20 min on 4 vCPUs (AMD EPYC)."]}}